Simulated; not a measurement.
{"formula": "Na2Zn3SnAs4", "space_group": "Cm", "property": "Mössbauer parameters", "of": {"nucleus": "119Sn"}, "method": {"name": "r²SCAN", "program": "dft", "known_error": "In our tests its isomer shifts missed 27 measured ones by 0.12 mm/s on average, and its splittings were typically a quarter off, and too large for tin(II)."}, "notes": ["The parameters are for atoms at rest. Velocities are for the γ ray of 23.87 keV. The splitting has the sign of eQVzz, for the excited level's tabulated quadrupole moment Q of −132 mb (Stone, IAEA, INDC(NDS)-0833, 2021).", "The isomer shift is against CaSnO₃ or SnO₂, from the density at the nucleus by a straight line that is fitted to the measured shifts of 27 sites. How well it ranks similar crystals hasn't been tested.", "Spin–orbit coupling is left out, which can move the gradients at and beside Sn. In our tests it moved some heavy elements' by next to nothing, and Bi's in Bi₂Se₃ by over half."], "caution": "The crystal's structure or ground state is in some doubt; see the notes after the results.", "structure": {"cell": {"a": 16.739, "b": 4.151, "c": 7.167, "beta": 115.3}, "sites": [["Na", "2a", 0, 0, 0], ["Na", "2a", 0.4876, 0, 0.4848], ["Zn", "2a", 0.1421, 0, 0.8003], ["Zn", "2a", 0.288, 0, 0.6081], ["Zn", "2a", 0.6659, 0, 0.3521], ["Sn", "2a", 0.8047, 0, 0.135], ["As", "2a", 0.1172, 0, 0.4482], ["As", "2a", 0.364, 0, 1.0008], ["As", "2a", 0.6304, 0, 0.9706], ["As", "2a", 0.8552, 0, 0.5343]], "relaxed_in": "r²SCAN", "starting_structure": "a calculated one, made by putting other elements into a structure from the Materials Project or the Crystallography Open Database and relaxing it with the learned potential PET-OMat"}, "values": {"sites": {"Sn": {"isomer_shift_mm_per_s": 1.79, "quadrupole_splitting_mm_per_s": 0.35, "Vzz_1e21_V_per_m2": -4.2, "asymmetry": 0.04, "Vzz_axis": "towards a neighbouring As"}}}, "ground_state": {"method": "r²SCAN", "program": "dft", "energy_above_hull_meV_per_atom": 19, "magnetic_order": "none"}, "notes_on_the_results": {"notes": ["By Löwdin's projections, Sn's valence shell holds 1.32 s and 2.30 p electrons, of which the p orbital along the axis of Vzz holds 0.78 electrons, and the two across it 0.76 each on average. These counts move charge from anions to cations, so they compare only between sites with like neighbours, and to about 0.03 electron. In our tests an imbalance of under 0.2 electron followed the gradient poorly. In a few test crystals an s electron was worth about +3.6 mm/s of shift, and a p electron −0.4.", "The remaining notes are on the crystal's structure and ground state.", "The ground state's bands, in r²SCAN, touch or overlap only slightly, and that functional can close a real gap."]}, "run_times": {"this_property": ["r²SCAN single point with electric field gradients, 2 runs (10 atoms): 32 s (972 k-points) and 83 s (1,800 k-points) on 16 vCPUs (Intel Xeon).", "r²SCAN single point (10 atoms, 384 k-points): 31 s on 16 vCPUs (Intel Xeon).", "Together these used 39 vCPU-minutes."]}}